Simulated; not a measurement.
{"formula": "SrLa4Y3Te8", "space_group": "R-3m", "property": "plasma frequency and Fermi velocity", "method": {"name": "r²SCAN+rVV10", "program": "The DFT code and BoltzTraP2 26.3.1", "known_error": "In our tests on 28 metals, its plasma frequencies missed the measured ones by 13% in the median and were mostly too high, most of all in the magnets Fe and FeSn, at 1.7 and 2.6 times the measured."}, "notes": ["BoltzTraP2 interpolated the bands from 2496 irreducible k-points. The sums over the Fermi surface are at 300 K, without spin–orbit coupling. The plasma frequency is Drude's, unscreened. All electrons are taken to have one mean free path λ, which isn't calculated. Correlations that make electrons heavier are left out."], "values": {"plasma_frequency_eV": 4.01, "rms_fermi_velocity_1e5_m_per_s": 5.89, "resistivity_times_mean_free_path_1e-16_ohm_m2": 19.3, "lowest_plasma_frequency_eV": 3.95, "highest_plasma_frequency_eV": 4.12, "resistivity_times_mean_free_path_along_best_axis_1e-16_ohm_m2": 18.4, "resistivity_times_mean_free_path_along_worst_axis_1e-16_ohm_m2": 19.8}, "structure": {"cell": {"a": 8.936, "c": 22.256}, "sites": [["Sr", "3a", 0, 0, 0], ["La", "3b", 0, 0, 0.5], ["La", "9d", 0.5, 0, 0.5], ["Y", "9e", 0.5, 0, 0], ["Te", "6c", 0, 0, 0.2556], ["Te", "18h", 0.163, 0.837, 0.5874]], "relaxed_in": "r²SCAN+rVV10", "starting_structure": "a calculated one from the Alexandria database"}, "ground_state": {"method": "r²SCAN+rVV10", "program": "dft", "energy_above_hull_meV_per_atom": 32, "magnetic_order": "none"}, "notes_on_the_results": {"notes": ["The plasma frequency is 3.95 eV in the ab plane and 4.12 along c, with a root mean square of 4.01. On their own k-mesh, these sums have 0.57 states per eV and atom at the Fermi level.", "The resistivity times λ is 19.8 × 10⁻¹⁶ Ω m² in the ab plane and 18.4 along c, with a harmonic mean of 19.3."]}, "run_times": {"this_property": ["r²SCAN+rVV10 single point with band energies, 13 runs (16 atoms, 108 k-points): from 13 s (bands at 49 k-points) to 1.9 min (bands at 832 k-points) on 16 vCPUs, summing to 15 min.", "BoltzTraP2, band interpolation and Boltzmann transport, 6 runs (16 atoms): from 5 s (8 bands, 28 irreducible k-points) to 47 s (9 bands, 2,496 irreducible k-points) on 4 vCPUs (AMD EPYC), summing to 78 s.", "Together these used 4.0 vCPU-hours."]}}